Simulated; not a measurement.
{"formula": "CaAu5Zn", "space_group": "I-4m2", "property": "surface energy and work function", "of": {"face": "(1 0 0)", "termination": "2 Au, with CaAuZn at 1.40 Å beneath it as cut"}, "method": {"name": "r²SCAN on a slab", "program": "dft", "known_error": "In our r²SCAN tests, work functions were 0.2 eV too low on average and up to 0.7 (37 faces of 16 crystals), and five elements' mean surface energies within 21% of measurement; compounds' are untested."}, "notes": ["The surface stress is rough: in our test on one face of a metal, it went from 0.8 to 1.9 N/m with the mesh and the thickness.", "The cut breaks 21.4 Au–Au (2.84 to 2.88 Å), 10.7 Au–Zn (2.88 Å) and 10.7 Ca–Au (3.03 Å) bonds per nm², for the two new faces together.", "The slab is bare and stoichiometric. A learned potential (PET-OMat) chose its cut and starting positions, from which r²SCAN relaxed it. A reconstruction may have been missed, and no other thickness was tried.", "The values leave out spin–orbit coupling."], "structure": {"cell": {"a": 7.077, "c": 5.283}, "sites": [["Ca", "2a", 0, 0, 0], ["Au", "2c", 0, 0.5, 0.25], ["Au", "8g", 0.3024, 0.3024, 0], ["Zn", "2d", 0, 0.5, 0.75]], "relaxed_in": "r²SCAN", "starting_structure": "a calculated one, made by putting other elements into a structure from the Materials Project or the Crystallography Open Database and relaxing it with the learned potential PET-OMat", "slab": {"atoms": 28, "thickness_A": 14.2, "surface_cell": {"a": 5.28, "b": 7.08, "gamma": 90.0}}}, "values": {"surface_energy_J_per_m2": 0.99, "work_function_eV": 4.58, "tensile_surface_stress_averaged_over_directions_N_per_m": 1.3, "outer_atoms_move_out_from_slab_middle_A": {"Au": -0.18}}, "ground_state": {"method": "r²SCAN", "program": "dft", "energy_above_hull_meV_per_atom": 0, "magnetic_order": "none"}, "run_times": {"this_property": ["The learned potential PET-OMat, first guess at the structure, which DFT may not use (7 atoms): 11 s on 4 vCPUs (Intel Xeon).", "The learned potential PET-OMat, screening and relaxations of candidate slabs, 3 runs (at most 112 atoms): from 43 s (1 face) to 4.8 min (12 faces) on 16 vCPUs (AMD EPYC), summing to 7.0 min.", "r²SCAN relaxation in a fixed cell, 5 runs (cell with vacuum): from 52 s (21 atoms, 49 k-points, 5 steps) to 4.2 min (42 atoms, 28 k-points, 5 steps) on 16 vCPUs, summing to 10 min.", "r²SCAN single point, 7 runs: from 34 s (21 atoms, 110 k-points, cell with vacuum) to 6.0 min (56 atoms, 56 k-points, cell with vacuum) on 16 vCPUs, summing to 19 min.", "r²SCAN single point, 3 runs (7 atoms): from 2.1 min (1,600 k-points) to 4.1 min (1,672 k-points) on 4 vCPUs (Intel Xeon), summing to 9.4 min.", "Together these used 10 vCPU-hours.", "These runs were for 5 cuts of its faces together."]}}